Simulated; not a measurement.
{"formula": "NbV2W2", "space_group": "R-3m", "property": "plasma frequency and Fermi velocity", "method": {"name": "r²SCAN", "program": "The DFT code and BoltzTraP2 26.3.1", "known_error": "In our tests on 28 metals, its plasma frequencies missed the measured ones by 13% in the median and were mostly too high, most of all in the magnets Fe and FeSn, at 1.7 and 2.6 times the measured."}, "notes": ["BoltzTraP2 interpolated the bands from 2000 irreducible k-points. The sums over the Fermi surface are at 300 K, without spin–orbit coupling. The plasma frequency is Drude's, unscreened. All electrons are taken to have one mean free path λ, which isn't calculated. Correlations that make electrons heavier are left out."], "values": {"plasma_frequency_eV": 5.53, "rms_fermi_velocity_1e5_m_per_s": 3.99, "resistivity_times_mean_free_path_1e-16_ohm_m2": 7.35, "lowest_plasma_frequency_eV": 5.44, "highest_plasma_frequency_eV": 5.57, "resistivity_times_mean_free_path_along_best_axis_1e-16_ohm_m2": 7.22, "resistivity_times_mean_free_path_along_worst_axis_1e-16_ohm_m2": 7.62}, "structure": {"cell": {"a": 4.391, "c": 13.71}, "sites": [["Nb", "3a", 0, 0, 0], ["V", "6c", 0, 0, 0.2022], ["W", "6c", 0, 0, 0.4036]], "relaxed_in": "r²SCAN", "starting_structure": "a calculated one from the Alexandria database"}, "ground_state": {"method": "r²SCAN", "program": "dft", "energy_above_hull_meV_per_atom": 74, "magnetic_order": "none"}, "notes_on_the_results": {"notes": ["The plasma frequency is 5.57 eV in the ab plane and 5.44 along c, with a root mean square of 5.53. On their own k-mesh, these sums have 1.12 states per eV and atom at the Fermi level.", "The resistivity times λ is 7.22 × 10⁻¹⁶ Ω m² in the ab plane and 7.62 along c, with a harmonic mean of 7.35."]}, "run_times": {"this_property": ["r²SCAN single point with band energies, 5 runs (5 atoms, 675 k-points): from 7 s (bands at 146 k-points) to 24 s (bands at 320 k-points) on 4 vCPUs (AMD EPYC), summing to 93 s.", "r²SCAN single point with band energies, 2 runs (5 atoms, 675 k-points): 9 s (bands at 786 k-points) and 14 s (bands at 2,000 k-points) on 16 vCPUs (AMD EPYC).", "BoltzTraP2, band interpolation and Boltzmann transport, 4 runs (5 atoms, 6 bands): from 9 s (146 irreducible k-points) to 31 s (2,000 irreducible k-points) on 4 vCPUs (AMD EPYC), summing to 61 s.", "Together these used 16 vCPU-minutes."]}}